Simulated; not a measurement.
{"material": "amorphous Zn₆₅In₃₀Ga₅ oxide", "nominal_atomic_percent": {"Ga": 2.3, "In": 13.79, "O": 54.02, "Zn": 29.89}, "how_its_cells_were_made": "The learned potential PET-MAD-S 1.6 cooled 6 melts of about 99 atoms (starting temperature 2900 to 3200 K) at 63 to 71 K/ps, with its pressure corrected to DFT's, to 45% of their starting temperature, and then to 300 K in a few ps. VASP, in r²SCAN+rVV10 without spin, then relaxed each glass's atoms and volume at 0 K. Springs kept the hot anions from pairing. So fast a quench leaves more disorder than a real glass has, and the composition may really crystallise or unmix.", "cell": "Number 6 of 6. One cell's values scatter about the glass's.", "atoms_in_the_cell": {"Ga": 3, "In": 13, "O": 53, "Zn": 29}, "structure": {"method": "A learned potential's quench, last relaxed in r²SCAN+rVV10 by our DFT code.", "cubic_cell_side_angstrom": 10.747, "positions_angstrom": {"Ga": [[9.34, 3.92, 10.35], [2.28, 7.96, 1.07], [0.74, 0.24, 1.95]], "In": [[6.82, 6.11, 0.45], [4.86, 9.27, 6.32], [7.91, 0.45, 6.31], [7.41, 8.48, 8.64], [3.45, 0.15, 0.69], [2.41, 1.4, 7.14], [2.39, 9.87, 4.2], [5.92, 0.77, 3.54], [10.71, 2.01, 4.74], [5.9, 4.82, 3.39], [3.11, 2.33, 3.7], [4.47, 3.86, 8.95], [8.45, 4.67, 5.78]], "O": [[1.1, 5.47, 7.81], [3.09, 4.38, 10.31], [1.34, 0.93, 3.59], [8.72, 8.28, 4.11], [0.77, 8.29, 7.55], [9.15, 7.39, 9.14], [6.37, 3.8, 9.78], [5.19, 1.11, 10.72], [2.41, 3.88, 2.51], [5.41, 4.42, 1.43], [6.29, 9.68, 2.37], [8.39, 1.71, 7.87], [10.27, 2.89, 2.74], [3.87, 7.74, 7.5], [3.96, 4.86, 7.27], [1.9, 9.54, 2.02], [8.73, 9.47, 7.06], [4.82, 5.58, 4.91], [0.47, 9.11, 4.69], [2.15, 2.85, 5.5], [1.2, 2.53, 8.61], [3.93, 0.61, 2.77], [7.01, 1.62, 1.96], [7.84, 4.45, 3.86], [10.25, 3.64, 5.93], [6.46, 7.71, 6.69], [4.04, 8.56, 4.23], [0.25, 4.55, 0.18], [1.59, 1.39, 0.82], [8.54, 7.65, 1.06], [10.51, 6.11, 2.84], [2.9, 0.14, 9.32], [9.24, 4.26, 8.54], [9.17, 2.15, 0.0], [8.42, 4.89, 0.88], [9.42, 6.45, 6.06], [1.66, 6.18, 5.01], [7.75, 10.04, 10.14], [2.94, 6.64, 2.21], [0.88, 7.5, 0.05], [6.11, 6.8, 2.36], [6.04, 7.14, 9.63], [4.38, 2.16, 7.67], [3.9, 8.73, 0.46], [6.16, 10.7, 5.41], [5.12, 2.78, 4.24], [10.49, 10.3, 9.94], [0.32, 0.88, 6.6], [8.89, 0.91, 4.53], [6.69, 4.21, 6.71], [9.72, 10.58, 2.0], [3.22, 10.62, 5.96], [5.6, 9.75, 8.3]], "Zn": [[4.81, 0.65, 8.82], [3.42, 6.75, 4.43], [4.87, 3.58, 6.04], [6.59, 10.68, 0.74], [7.44, 3.39, 8.28], [5.25, 6.23, 6.84], [3.57, 4.99, 1.27], [2.16, 7.03, 7.35], [8.91, 1.74, 1.94], [8.13, 7.94, 5.86], [9.23, 9.32, 0.49], [1.43, 4.4, 9.36], [10.03, 6.2, 7.94], [0.03, 9.71, 6.61], [7.55, 8.11, 2.66], [0.96, 3.19, 1.36], [9.58, 9.95, 3.89], [9.28, 4.6, 2.66], [0.1, 8.48, 9.29], [1.46, 4.55, 6.14], [1.5, 5.45, 3.15], [6.12, 2.77, 0.67], [10.14, 6.51, 0.88], [10.56, 7.21, 4.55], [1.11, 0.88, 9.68], [10.24, 2.61, 7.65], [8.91, 0.7, 9.47], [4.85, 8.31, 2.38], [4.49, 8.33, 9.31]]}}, "density": {"method": "The volume that VASP's r²SCAN+rVV10 gave after the learned potential's quench.", "known_error": "It was 4% from the measured density (root mean square) in 45 oxide glasses and dense films.", "g_per_cm3": 5.95}, "thermal_conductivity": {"method": "Calculated by the harmonic theory of Allen and Feldman, in r²SCAN+rVV10 without spin, by our plane-wave PAW DFT code. That relaxed the cell's atoms again at its volume, to 0.003 eV/Å, and found its force constants by perturbation theory, at 500 eV and Γ. They were interpolated to 4×4×4 wavevectors, with the long-ranged forces of the Born charges. A mode's diffusivity sums its couplings to the others by the heat flux, and we gave that sum's delta function a Gaussian's standard deviation of 0.92 meV, which is four spacings of the lower half of the modes. The modes have Bose–Einstein statistics, and the structure is frozen at every temperature. Anharmonicity, the long free paths of sound waves, any electrons' heat and a film's interfaces are left out.", "known_error": "It usually reads low, and it failed its check on films. For about 55 bulk oxide glasses at room temperature, it gave a median 0.8 of the measured value, and 0.65 to 1.1 for eight in ten. About a quarter of those were measured as diffusivities, which we multiplied by our own heat capacities. For 19 oxide and nitride films the median was 0.8 too, but that range was 0.5 to 1.6, and it predicted the changes between one laboratory's films no better than assuming none. In–Zn and In–Ga–Zn oxides read 0.45 to 0.75, and no oxide of Hf or Zr could be checked. Other temperatures are nearly unchecked, and the cold values can be much lower still, as Si₃N₄'s was at 100 K.", "cautions": ["Some of these results are doubtful; see the notes after them."], "at_300_k_w_per_m_k": 0.734, "along_x_y_and_z_at_300_k_w_per_m_k": [0.703, 0.736, 0.764], "by_temperature_w_per_m_k": {"100 K": 0.457, "150 K": 0.573, "200 K": 0.649, "250 K": 0.7, "300 K": 0.734, "400 K": 0.776, "500 K": 0.798, "600 K": 0.811}, "notes_on_the_results": {"cautions": ["In this cell, the Bragg reflections are near or over our limit for a glass, so there may be some crystalline order."]}}, "dielectric_response": {"method": "Perturbation theory in r²SCAN+rVV10 by our DFT code, on a shifted 2×2×2 mesh, with the ions' part from the harmonic modes at Γ. One soft mode can dominate that part in a cell.", "known_error": "These weren't themselves checked against measurements. In 356 oxide cells both constants were a median 2% above those of a method in VASP, whose static constant erred by about 25% against measured oxides. That one was 1.6 to 1.8 times too high for five of nine films with much La or Zr, and only 0.4 to 0.6 of the four highest measured constants, those of Nb₂O₅, SrTa₂O₆, LaLuO₃ and a bismuth borate.", "electronic_dielectric_constant": 4.35, "static_dielectric_constant": 16.2, "mean_born_charges_e": {"Ga": 2.78, "In": 3.17, "O": -2.09, "Zn": 2.11}}, "run_times": ["r²SCAN+rVV10 relaxation, perturbation theory with a field and Allen–Feldman sums in our DFT code (98 atoms): 648 s on 16 vCPUs (AMD EPYC)."]}